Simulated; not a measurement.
{"formula": "Zn4InSn", "space_group": "F-43m", "property": "orbital make-up of the electronic states", "method": {"name": "r²SCAN, with Löwdin's projections of the states", "program": "our DFT code", "known_error": "In our tests on 61 crystals, our DFT code and VASP agreed within 0.05 eV on a centre and 1 point on a share nine times in ten, but another choice of orbitals often changes a share by 10 to 60% of itself, and typically moves a centre by 0.1 eV, or by 0.3 for an early metal's d and 0.7 for a metal's p."}, "notes": ["Our DFT code projects the states on free atoms' orbitals, made orthogonal by Löwdin's method, and our own script averages over energy, so counts and shares are approximate.", "A shell's centre is the mean energy of the middle 80% of its filled states, over all its element's atoms, and its marks are the means around their 10% and 90% points. Its count includes its share of the bonds, so a formally empty shell has one too.", "In our tests against measurement (in arXiv:1505.05245 and arXiv:2007.11150), r²SCAN put the d states of Zn and Cd 1.6 to 3.2 eV too high.", "Energies are from the Fermi level, and states are counted down to −17 eV. A shell may have gaps between its marks, so its centre is a mean and needn't be a level. Weight in a distant band can pull a mark far out, and the centre too.", "Densities of states are of both spins, and are converged to about 5%, except beside narrow peaks and in dips. Those at the Fermi level are averaged over about 0.1 eV, so beside a steep edge they take in its tail.", "These states are calculated without spin–orbit coupling, which would split In 5p and Sn 5p.", "The remaining notes are on the crystal's structure and ground state.", "r²SCAN puts grey tin, the reference for Sn, about 0.1 eV per atom too far below white tin, the metal (against the real difference in Mehl et al., arXiv:2010.07168). So a metal's formation energy can be about 0.1 eV too high for each Sn atom, as our fit to measured intermetallics also finds, with a wide scatter. That changes its energy above the hull only where elemental Sn is a competing phase."], "caution": "Some of these results are doubtful; see the notes after them.", "structure": {"cell": {"a": 7.616}, "sites": [["Zn", "16e", 0.6254, 0.6254, 0.6254], ["In", "4a", 0, 0, 0], ["Sn", "4c", 0.25, 0.25, 0.25]], "relaxed_in": "r²SCAN", "starting_structure": "a calculated one from the Alexandria database"}, "values": {"filled_shells": {"Zn 3d": {"electrons_per_atom": 10.0, "centre_eV": -7.94, "lower_mark_eV": -8.4, "upper_mark_eV": -7.5}, "In 5s": {"electrons_per_atom": 1.6, "centre_eV": -5.07, "lower_mark_eV": -9.4, "upper_mark_eV": -1.0}, "In 5p": {"electrons_per_atom": 2.6, "centre_eV": -4.16, "lower_mark_eV": -9.0, "upper_mark_eV": -0.8}, "Sn 5s": {"electrons_per_atom": 1.8, "centre_eV": -6.83, "lower_mark_eV": -10.1, "upper_mark_eV": -1.8}, "Sn 5p": {"electrons_per_atom": 3.1, "centre_eV": -3.84, "lower_mark_eV": -8.0, "upper_mark_eV": -0.8}}, "states_at_the_fermi_level_per_eV_per_atom": 0.39, "mean_states_per_eV_per_atom_in_ranges_from_the_fermi_level": {"−1.5 to 0 eV": 0.33, "−0.3 to 0 eV": 0.32, "0 to 0.3 eV": 0.38, "0 to 1.5 eV": 0.37}, "shares_at_the_fermi_level_percent": {"Sn 5p": 19, "In 5p": 16, "In 5s": 7, "Sn 5s": 3, "Zn 3d": 2, "the rest": 54}, "states_at_the_fermi_level_per_eV_per_atom_of_its_element": {"Zn 3d": 0.011, "In 5s": 0.16, "In 5p": 0.37, "Sn 5s": 0.078, "Sn 5p": 0.44}}, "ground_state": {"method": "r²SCAN", "program": "our DFT code", "energy_above_hull_meV_per_atom": 154, "magnetic_order": "none"}, "notes_on_the_results": {"notes": ["Within 1.5 eV of the Fermi level the density of states, per eV and atom and averaged over about 0.1 eV, is highest (0.40) at +0.70 eV. Within 1.5 eV of the Fermi level it is lowest (0.30) at −0.70 eV.", "The rest of the states lies in shells that aren't named, such as most elements' outer s, or in no orbital, as between the atoms. At the Fermi level it is so large that the named shells are a poor description. Most metals' empty p shells aren't projected on, so their neighbours' counts and shares take in part of that weight."]}, "run_times": {"this_property": ["Our DFT code, r²SCAN single point with density of states (6 atoms, 8×8×8 k-mesh, 15×15×15 k-mesh for the density of states): 27 s on 4 vCPUs (AMD EPYC)."]}}